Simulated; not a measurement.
{"formula": "Yb2CrH6", "space_group": "Fm-3m", "property": "magnetic ground state among collinear orders", "method": {"name": "r²SCAN", "program": "dft", "known_error": "On metals of V to Ni other than oxides and halides in our tests, it told rightly whether a magnet has a net moment or is an antiferromagnet in 82 of 96, made strong magnets' net moments 14% too large on average, and gave moments to 13 of 22 that have no magnetic order. Its competing phases and elements may have used any of our builds. Put on one zero, their energies agreed within 0.13 meV per atom in nine of ten, but about one magnetic run in fifty ended in another state."}, "notes": ["The moments are spins alone, and a site's is that within a sphere whose radius is about 0.4 of its atom's shortest bond.", "The values with spin–orbit coupling rest on a further run, with no atom moved and the spins started along c. All the others leave it out.", "r²SCAN binds trivalent Yb too weakly, by about 0.6 eV for each Yb atom beyond its usual error, and divalent YbCl₂ by 0.4, in our tests against measurement.", "r²SCAN can give a metal moments that are too large, or that the real one lacks, and can choose the wrong order.", "r²SCAN puts the magnetic metals Cr, Fe and Co too low in energy beside many of their compounds, so this crystal's energy above the hull may be too high."], "caution": "Some of these results are doubtful; see the notes after them.", "values": {"magnetic_order": "ferromagnetic", "kind_of_order_is_decided_in_this_method": false, "net_moment_μB_per_formula_unit": 2.0, "magnetisation_T": 0.27, "site_moments_μB": {"Yb": 0.24, "Cr": 1.15}, "spin_polarisation_at_fermi_level_percent": -100, "whole_band_gap_of_the_insulating_spin_eV": 1.18, "with_spin_orbit": {"sizes_of_spin_moments_μB": {"Yb": 0.23, "Cr": 1.04}, "net_spin_moment_μB_per_formula_unit": 1.83}, "without_it_on_the_same_k_points": {"sizes_of_spin_moments_μB": {"Yb": 0.24, "Cr": 1.15}, "net_spin_moment_μB_per_formula_unit": 2.0}, "list_of_orders_from_another_structure_or_filling": [{"order": "spins opposed in 1/4 of the Cr–Cr pairs at 4.97 Å and half at 7.03 Å", "energy_meV_per_magnetic_atom": -9.7}, {"order": "parallel spins", "energy_meV_per_magnetic_atom": 0}, {"order": "spins opposed in half of the Cr–Cr pairs at 4.97 Å and all at 7.03 Å", "energy_meV_per_magnetic_atom": 8.8}, {"order": "spins opposed in 2/3 of the Cr–Cr pairs at 4.97 Å and none at 7.03 Å", "energy_meV_per_magnetic_atom": 70}]}, "structure": {"cell": {"a": 7.033}, "sites": [["Yb", "8c", 0.25, 0.25, 0.25], ["Cr", "4a", 0, 0, 0], ["H", "24e", 0.2434, 0, 0]], "relaxed_in": "r²SCAN", "starting_structure": "a calculated one from the Alexandria database"}, "ground_state": {"method": "r²SCAN", "program": "dft", "energy_above_hull_meV_per_atom": 20}, "notes_on_the_results": {"notes": ["Opposed spins lay about as low or lower in the rougher runs, and that order may not have been relaxed in the structure by which parallel spins then gained, so the kind of order isn't decided.", "By their coarse meshes of k-points, the list's energies can be several meV off.", "The runs in the list of orders had another structure, spin state or filling of the orbitals than the ground state, so their energies don't measure the coupling of its spins.", "The polarisation is averaged over about 0.1 eV, and is negative since it favours the minority spin.", "This is the lowest state found from nine collinear starts. The list's distances and energies, per Cr, are from rougher runs with fewer k-points, on the structure to which parallel spins first relaxed. With the two compared states relaxed and with the full k-points, the best other state of short period (spins opposed in half of the pairs at 4.97 Å and all at 7.03 Å) lies 32 meV per Cr higher. An order that turns over less often, as with two layers up and two down, or unevenly, as with one spin in four, lies closer to parallel spins, at +15.0 meV per Cr with the full k-points, but isn't counted as the best other state. The list leaves out further states, from +81 up.", "Parallel spins gain 29 meV per Cr by a distortion that changes the crystal's symmetry, to which an opposed order led. Much of that gain may come from another filling of the f orbitals, and not from the atoms' moves.", "A distortion to a lower symmetry strains the crystal by up to 0.7% and shifts atoms by up to 0.01 Å, which is averaged out in the structure that is given.", "Another order, which lay 8.8 meV per Cr above parallel spins in the rougher runs, has no final run on this state's structure. So their lead may be smaller.", "It is a half-metal, with its gap in the majority spin. r²SCAN puts ytterbium's filled 4f states too high, which often closes a gap, and then makes its magnetic order and spin polarisation unreliable. In that functional the crystal's electrons nearly fill whole bands, so the real one may well be a semiconductor.", "Spin–orbit coupling takes the ground state's density of states at the Fermi level from 0.26 to 1.27 per eV per atom. So large a change may come from a sharp peak, and is then unreliable."]}}